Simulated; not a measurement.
{"formula": "Cs2MgS2", "space_group": "Ibam", "property": "electric field gradients and quadrupole couplings", "method": {"name": "r²SCAN+rVV10", "program": "dft", "known_error": "In our tests on 74 crystals, 83 quadrupole couplings of various elements lay typically 10% from the measured ones, and within 25% four times in five, though small ones can be far off."}, "notes": ["The gradients are for atoms at rest. Vzz is the tensor's principal value of largest size. A coupling is the size of eQVzz/h, for the isotope's tabulated quadrupole moment Q (Stone, IAEA, INDC(NDS)-0833, 2021).", "The remaining notes are on the crystal's structure and ground state.", "The gap in r²SCAN+rVV10 is typically 20 to 30% too narrow, by our tests."], "structure": {"cell": {"a": 7.344, "b": 13.801, "c": 6.482}, "sites": [["Cs", "8j", 0.1548, 0.3489, 0], ["Mg", "4a", 0, 0, 0.25], ["S", "8j", 0.1788, 0.0956, 0]], "relaxed_in": "r²SCAN+rVV10", "starting_structure": "a calculated one, made by putting other elements into a structure from the Materials Project or the Crystallography Open Database and relaxing it with the learned potential PET-OMat"}, "values": {"sites": {"Cs": {"Vzz_1e21_V_per_m2": -5.49, "asymmetry": 0.34, "isotope": "133Cs", "quadrupole_coupling_size_MHz": 0.455, "highest_NQR_line_MHz": 0.096}, "Mg": {"Vzz_1e21_V_per_m2": -0.87, "asymmetry": 0.01, "Vzz_axis": "along c", "isotope": "25Mg", "quadrupole_coupling_size_MHz": 4.2, "highest_NQR_line_MHz": 1.26}, "S": {"Vzz_1e21_V_per_m2": -1.62, "asymmetry": 0.34, "isotope": "33S", "quadrupole_coupling_size_MHz": 2.72, "highest_NQR_line_MHz": 1.39}}}, "ground_state": {"method": "r²SCAN+rVV10", "program": "dft", "energy_above_hull_meV_per_atom": 0, "magnetic_order": "none"}, "run_times": {"this_property": ["r²SCAN+rVV10 single point with electric field gradients (10 atoms, 135 k-points): 22 s on 4 vCPUs (Intel Xeon)."]}}